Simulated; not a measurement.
{"property": "core-level binding energies and their shifts (XPS)", "surface": "Mo(110), with half a layer of O in threefold hollows (2×1)", "species": "Mo(CO)6 (hexacarbonylmolybdenum), adsorbed whole. 1 of its C is bonded to 3 Mo of the surface; 2 of its O are each bonded to 2 Mo of the surface.", "structure_from": "r²SCAN+rVV10 in our DFT code relaxed it, after a search with a learned potential. It's the lowest structure found in which the adsorbate stays whole, but the search also met a lower product of a reaction. In that functional it lies at -0.94 eV from the clean slab and the free adsorbate.", "series": ["Core levels after adsorption of compounds of Mo on Mo(110), with half a layer of O in threefold hollows (2×1), changing the ligands", "Core levels after adsorption of Mo(CO)6 on metals with adsorbed O, changing the metal, with its usual cover of O", "Core levels after adsorption of Mo(CO)6 on the metals, nitrides and oxides that meet in selective deposition, changing the surface"], "slab": "The slab was cut from the bulk crystal, with 4 atomic layers. The lowest 2 are held at the bulk's places. Here its cell has 65 Mo, 14 O and 6 C in all, on 1.12 nm², which makes 0.89 of the added species per nm². The pattern of O is borrowed from W(110).", "definition": "A binding energy is the energy that takes one electron out of that atom's core shell, with the other electrons relaxed and the nuclei held, as in the main line of an X-ray photoelectron spectrum (XPS). It counts from the Fermi level. For a shift from a gas, the clean face's work function is added. A shift is this line less the other, so that a positive one is a higher binding energy. Its initial-state part is the change in the depth of the shell's Kohn–Sham level without a hole, and its final-state part is the rest, which is negative where the hole is better screened. Satellites, multiplets and vibrations are left out.", "method": "Plane-wave PAW DFT in VASP 6.6.1, in r²SCAN, RPBE and PBEsol, all on that one structure, with a cutoff of 450 eV, real-space projectors, Gaussian smearing of 0.15 eV, a Γ-centred 3×3 mesh, and the Coulomb kernel cut off across the vacuum. The PAW files are Mo_sv, O and C. Each energy is the difference of two self-consistent total energies, with and without the hole (ΔSCF). The hole is spherical and has no spin, and the rest of the core is frozen. The runs have no spin. The electron goes to the Fermi level. Our own classical correction, for a charge and its mirror image with the calculated dipole, takes out the repulsion of the hole's periodic images. Charges are Bader's, from critic2, and count the hole's own. They're only a rough guide to a shift, since a hole makes its atom's basin swell, and the border between two atoms of one element moves easily. So a species' gain of Bader electrons overstates what the hole draws from the slab, most of all where its atom is bonded to the surface. A bond here is a distance within about 0.4 Å of the sum of two covalent radii.", "scale": "The calculation gives only differences, so each functional is made to match one measured line of each element, which no shift depends on: Mo 3d5/2 at 227.9 eV from the Fermi level in molybdenum (as given by the X-Ray Data Booklet); O 1s at 539.9 eV in H2O gas (as given by Ozaki et al., 2016); C 1s at 290.84 eV in CH4 gas (as given by Wang and Chong, 2025).", "known_errors": "Our lab check was on faces of metals, clean and with atoms or small molecules. r²SCAN missed 19 measured shifts of the substrate's own top atoms by 0.07 eV on average, or 20% of their mean size (RPBE by 0.06 eV and PBEsol by 0.06 eV), and by 0.1 at most, and had the right sign in 15 of the 15 of 0.2 eV or more. It missed 34 binding energies by 0.20 eV on average, or 0.05% (RPBE by 0.26 eV and PBEsol by 0.27 eV), and by 0.7 at most. In a change of those from one species or surface to another it missed by 0.29 eV, or 23% of the changes' mean size. That met our own marks. It had no case like this one, with such a species on this sort of substrate, so these values' errors may be larger. A transition metal's own line in a compound is less sure: r²SCAN missed 6 measured shifts of Ti, Cr, Fe and Co between gases by 0.45 eV on average, or 18% (HSE06 by 0.30 eV). On the molecules by which we chose the PAW files, r²SCAN's shifts differed on average from those of all-electron PySCF, whose whole core relaxes, by 0.17 eV for Mo (3%; 4 molecules; 0.04 eV in the final-state part alone), 0.03 eV for O (2%; 8 molecules; 0.05 eV in the final-state part alone) and 0.05 eV for C (1%; 10 molecules; 0.03 eV in the final-state part alone). In tests on Al, Cu or Ru, a line moved by 0.02 eV on average and 0.07 at most with the holes twice as far apart, at the same coverage (6 holes, in PBEsol); by 0.01 eV on average and 0.02 at most with a finer k-mesh (6 holes, in PBEsol); by 0.04 eV on average and 0.14 at most with a cutoff of 600 eV and exact projectors (6 holes, in r²SCAN). At the top of a tall species the holes' distance moved one by 0.11 eV. No thicker slab of a metal was tested. No shift of a surface species from a free molecule was checked against measurements, and such a one also has the error of the face's vacuum level. The lines are for this coverage, and include the field of the species in the other cells. In three PBEsol tests outside metals, a quarter of the coverage moved a line by 0.14 to 0.37 eV, or 14 to 27% of the species' change to the vacuum level. A line also depends on its structure: bonds 0.02 Å shorter moved one molecule's Hf 4f by 0.22 eV.", "not_calculated": "The lines of 1 further sort of atom in or beside the species.", "substrate": {"about": "Its own lines are of a hole in a supercell of 64 atoms of the bulk crystal, at the slab's calculated lattice. The scales' crystals have lattices of their own, so even a pure metal's line can differ a little from the one that sets its scale.", "binding_energy_eV": {"Mo 3d5/2": {"r²SCAN": 227.9, "RPBE": 227.9, "PBEsol": 227.9}}, "clean_face's_work_function_eV": {"r²SCAN": 5.09, "RPBE": 4.9, "PBEsol": 5.16}, "work_function_with_the_species_in_r²SCAN_eV": 5.23}, "lines": [{"line": "Mo 3d5/2", "atom": "Mo1", "which_is": "Mo in Mo(CO)6, bonded to 6 C", "atoms_like_it_with_itself": 1, "bond_lengths_ang": {"C": [1.96, 2.0, 2.07, 2.07, 2.11, 2.31]}, "height_over_the_clean_face's_outermost_heavy_atom_ang": 2.3, "binding_energy_eV": {"r²SCAN": 227.92, "RPBE": 227.95, "PBEsol": 227.88}, "shifts": [{"from": "the substrate's own line", "eV": {"r²SCAN": 0.03, "RPBE": 0.05, "PBEsol": -0.01}, "initial-state_part_in_r²SCAN_eV": -0.79, "final-state_part_in_r²SCAN_eV": 0.82}, {"from": "free Mo(CO)6's Mo bonded to 6 C", "eV": {"r²SCAN": -1.83, "RPBE": -1.86, "PBEsol": -1.75}, "initial-state_part_in_r²SCAN_eV": 0.26, "final-state_part_in_r²SCAN_eV": -2.09}], "in_r²SCAN": {"bader_charge_without_and_with_the_hole_e": [1.4, 1.09], "species'_gain_of_bader_electrons_with_the_hole": 0.71, "correction_for_the_hole's_images_already_included_eV": -0.05}}, {"line": "O 1s", "atom": "O2", "which_is": "O in Mo(CO)6, bonded to C, and to 2 Mo of the surface", "atoms_like_it_with_itself": 1, "bond_lengths_ang": {"C": [1.29], "surface Mo": [2.2, 2.21]}, "height_over_the_clean_face's_outermost_heavy_atom_ang": 0.7, "binding_energy_eV": {"r²SCAN": 531.63, "RPBE": 531.64, "PBEsol": 531.83}, "shifts": [{"from": "free Mo(CO)6's O bonded to C", "eV": {"r²SCAN": -3.06, "RPBE": -3.02, "PBEsol": -2.81}, "initial-state_part_in_r²SCAN_eV": -0.06, "final-state_part_in_r²SCAN_eV": -3.0}], "in_r²SCAN": {"bader_charge_without_and_with_the_hole_e": [-1.17, -0.78], "species'_gain_of_bader_electrons_with_the_hole": 0.86, "correction_for_the_hole's_images_already_included_eV": 0.0}}, {"line": "O 1s", "atom": "O3", "which_is": "O in Mo(CO)6, bonded to C, and to 2 Mo of the surface", "atoms_like_it_with_itself": 1, "bond_lengths_ang": {"C": [1.19], "surface Mo": [2.4, 2.56]}, "height_over_the_clean_face's_outermost_heavy_atom_ang": 1.0, "binding_energy_eV": {"r²SCAN": 532.67, "RPBE": 532.6, "PBEsol": 532.74}, "shifts": [{"from": "free Mo(CO)6's O bonded to C", "eV": {"r²SCAN": -2.02, "RPBE": -2.06, "PBEsol": -1.9}, "initial-state_part_in_r²SCAN_eV": 0.41, "final-state_part_in_r²SCAN_eV": -2.43}], "in_r²SCAN": {"bader_charge_without_and_with_the_hole_e": [-1.24, -0.8], "species'_gain_of_bader_electrons_with_the_hole": 0.68, "correction_for_the_hole's_images_already_included_eV": -0.01}}, {"line": "C 1s", "atom": "C4", "which_is": "C in Mo(CO)6, bonded to O and Mo, and to 3 Mo of the surface", "atoms_like_it_with_itself": 1, "bond_lengths_ang": {"O": [1.29], "Mo": [2.31], "surface Mo": [2.02, 2.43, 2.44]}, "height_over_the_clean_face's_outermost_heavy_atom_ang": 0.5, "binding_energy_eV": {"r²SCAN": 284.47, "RPBE": 284.52, "PBEsol": 284.76}, "shifts": [{"from": "free Mo(CO)6's C bonded to O and Mo", "eV": {"r²SCAN": -3.84, "RPBE": -3.64, "PBEsol": -3.48}, "initial-state_part_in_r²SCAN_eV": -0.16, "final-state_part_in_r²SCAN_eV": -3.68}], "in_r²SCAN": {"bader_charge_without_and_with_the_hole_e": [0.07, -0.54], "species'_gain_of_bader_electrons_with_the_hole": 1.11, "correction_for_the_hole's_images_already_included_eV": 0.0}}, {"line": "O 1s", "atom": "O5", "which_is": "O in Mo(CO)6, bonded to C", "atoms_like_it_with_itself": 3, "bond_lengths_ang": {"C": [1.14]}, "height_over_the_clean_face's_outermost_heavy_atom_ang": 2.8, "binding_energy_eV": {"r²SCAN": 532.78, "RPBE": 532.72, "PBEsol": 532.78}, "shifts": [{"from": "free Mo(CO)6's O bonded to C", "eV": {"r²SCAN": -1.92, "RPBE": -1.95, "PBEsol": -1.86}, "initial-state_part_in_r²SCAN_eV": -0.16, "final-state_part_in_r²SCAN_eV": -1.76}], "in_r²SCAN": {"bader_charge_without_and_with_the_hole_e": [-1.13, -0.71], "species'_gain_of_bader_electrons_with_the_hole": 0.69, "range_of_the_like_atoms'_initial-state_shifts_from_this_one_eV": [-0.05, 0.03], "correction_for_the_hole's_images_already_included_eV": -0.05}}, {"line": "O 1s", "atom": "O6", "which_is": "O in Mo(CO)6, bonded to C", "atoms_like_it_with_itself": 1, "bond_lengths_ang": {"C": [1.13]}, "height_over_the_clean_face's_outermost_heavy_atom_ang": 3.7, "binding_energy_eV": {"r²SCAN": 533.09, "RPBE": 533.0, "PBEsol": 533.07}, "shifts": [{"from": "free Mo(CO)6's O bonded to C", "eV": {"r²SCAN": -1.6, "RPBE": -1.66, "PBEsol": -1.57}, "initial-state_part_in_r²SCAN_eV": 0.38, "final-state_part_in_r²SCAN_eV": -1.98}], "in_r²SCAN": {"bader_charge_without_and_with_the_hole_e": [-1.11, -0.72], "species'_gain_of_bader_electrons_with_the_hole": 0.81, "correction_for_the_hole's_images_already_included_eV": -0.04}}, {"line": "C 1s", "atom": "C7", "which_is": "C in Mo(CO)6, bonded to O and Mo", "atoms_like_it_with_itself": 5, "bond_lengths_ang": {"O": [1.14], "Mo": [2.07]}, "height_over_the_clean_face's_outermost_heavy_atom_ang": 2.5, "binding_energy_eV": {"r²SCAN": 286.16, "RPBE": 285.98, "PBEsol": 286.18}, "shifts": [{"from": "free Mo(CO)6's C bonded to O and Mo", "eV": {"r²SCAN": -2.14, "RPBE": -2.18, "PBEsol": -2.06}, "initial-state_part_in_r²SCAN_eV": -0.05, "final-state_part_in_r²SCAN_eV": -2.09}], "in_r²SCAN": {"bader_charge_without_and_with_the_hole_e": [0.96, 0.34], "species'_gain_of_bader_electrons_with_the_hole": 0.82, "range_of_the_like_atoms'_initial-state_shifts_from_this_one_eV": [-0.04, 0.39], "correction_for_the_hole's_images_already_included_eV": -0.02}}, {"line": "Mo 3d5/2", "atom": "Mo8", "which_is": "surface Mo bonded to O and 10 Mo, and to O and C of the species", "atoms_like_it_with_itself": 1, "bond_lengths_ang": {"O": [2.07], "Mo": "2.61 to 3.17", "species O": [2.2], "species C": [2.43]}, "height_over_the_clean_face's_outermost_heavy_atom_ang": -1.1, "binding_energy_eV": {"r²SCAN": 228.29, "RPBE": 228.24, "PBEsol": 228.23}, "shifts": [{"from": "the substrate's own line", "eV": {"r²SCAN": 0.39, "RPBE": 0.34, "PBEsol": 0.34}, "initial-state_part_in_r²SCAN_eV": 0.52, "final-state_part_in_r²SCAN_eV": -0.13}], "in_r²SCAN": {"bader_charge_without_and_with_the_hole_e": [0.66, 0.2], "correction_for_the_hole's_images_already_included_eV": 0.0}}, {"line": "Mo 3d5/2", "atom": "Mo9", "which_is": "surface Mo bonded to 2 O and 10 Mo, and to O and C of the species", "atoms_like_it_with_itself": 1, "bond_lengths_ang": {"O": [2.05, 2.08], "Mo": "2.62 to 3.23", "species O": [2.21], "species C": [2.44]}, "height_over_the_clean_face's_outermost_heavy_atom_ang": -1.0, "binding_energy_eV": {"r²SCAN": 228.39, "RPBE": 228.35, "PBEsol": 228.35}, "shifts": [{"from": "the substrate's own line", "eV": {"r²SCAN": 0.49, "RPBE": 0.45, "PBEsol": 0.45}, "initial-state_part_in_r²SCAN_eV": 0.56, "final-state_part_in_r²SCAN_eV": -0.07}], "in_r²SCAN": {"bader_charge_without_and_with_the_hole_e": [0.84, 0.38], "correction_for_the_hole's_images_already_included_eV": 0.0}}, {"line": "Mo 3d5/2", "atom": "Mo10", "which_is": "surface Mo bonded to O and 10 Mo, and to C of the species", "atoms_like_it_with_itself": 1, "bond_lengths_ang": {"O": [2.11], "Mo": "2.65 to 3.29", "species C": [2.02]}, "height_over_the_clean_face's_outermost_heavy_atom_ang": -1.0, "binding_energy_eV": {"r²SCAN": 228.0, "RPBE": 227.98, "PBEsol": 227.97}, "shifts": [{"from": "the substrate's own line", "eV": {"r²SCAN": 0.1, "RPBE": 0.08, "PBEsol": 0.08}, "initial-state_part_in_r²SCAN_eV": 0.18, "final-state_part_in_r²SCAN_eV": -0.08}], "in_r²SCAN": {"bader_charge_without_and_with_the_hole_e": [0.64, 0.17], "correction_for_the_hole's_images_already_included_eV": 0.0}}, {"line": "Mo 3d5/2", "atom": "Mo11", "which_is": "surface Mo bonded to O and 10 Mo, and to O of the species", "atoms_like_it_with_itself": 1, "bond_lengths_ang": {"O": [2.05], "Mo": "2.61 to 3.21", "species O": [2.4]}, "height_over_the_clean_face's_outermost_heavy_atom_ang": -1.1, "binding_energy_eV": {"r²SCAN": 228.09, "RPBE": 228.05, "PBEsol": 228.05}, "shifts": [{"from": "the substrate's own line", "eV": {"r²SCAN": 0.19, "RPBE": 0.15, "PBEsol": 0.16}, "initial-state_part_in_r²SCAN_eV": 0.3, "final-state_part_in_r²SCAN_eV": -0.11}], "in_r²SCAN": {"bader_charge_without_and_with_the_hole_e": [0.47, 0.03], "correction_for_the_hole's_images_already_included_eV": 0.0}}], "agreement_of_the_functionals": {"shifts_whose_sign_they_agree_on": 10, "shifts_whose_sign_they_disagree_on": 0, "other_shifts_within_0.1_eV_of_zero_in_one_or_more": 2, "their_mean_span": "0.12 eV, or 8% of the shifts' mean size"}, "clean_face's_top_atoms'_binding_energies_in_r²SCAN_eV": ["O bonded to 3 Mo, 0.0 Å deep: 530.12", "Mo bonded to 2 O and 10 Mo, 1.1 Å deep: 228.29", "Mo bonded to O and 10 Mo, 1.2 Å deep: 228.05", "Mo bonded to 14 Mo, 3.4 Å deep: 228.01"], "structure": {"about": "In Å, with z along the outward normal. The atoms with lines are numbered, and the rest of the species and the slab's nearest atoms follow.", "cell_ang": [[10.891, 0.0, 0.0], [-3.63, 10.268, 0.0], [0.0, 0.0, 23.0]], "atoms": ["Mo1 0.00 0.00 0.00", "O2 0.42 -2.73 -1.54", "O3 -1.31 2.56 -1.28", "C4 0.42 -1.45 -1.74", "O5 -2.83 -1.36 0.55", "O6 1.61 -2.39 1.49", "C7 1.77 1.05 0.21", "Mo8 1.71 -2.78 -3.32", "Mo9 -0.91 -2.77 -3.29", "Mo10 0.70 -0.14 -3.26", "Mo11 -0.17 2.43 -3.39", "C -0.46 0.72 1.81", "O -0.76 1.12 2.84", "O 2.69 1.67 0.48", "C -0.82 1.57 -0.84", "C 1.02 -1.58 0.96", "C -1.83 -0.94 0.23", "O 1.31 3.28 -2.26", "O -2.44 -1.88 -2.26", "O 3.19 -1.87 -2.19", "O -1.50 -4.49 -2.27", "O 2.32 0.76 -2.25", "Mo -2.78 2.33 -3.36", "Mo 2.57 -5.24 -3.44", "Mo -1.94 -0.24 -3.41", "Mo 0.84 3.65 -5.59", "Mo -0.97 1.08 -5.61", "Mo -0.06 -1.49 -5.58", "Mo 0.82 -4.03 -5.61", "Mo 2.65 -1.46 -5.55", "Mo -0.06 -5.39 -3.39", "Mo -1.88 -4.06 -5.60", "Mo 4.51 -2.81 -3.37", "Mo 1.75 1.11 -5.59", "Mo 2.69 2.33 -3.42", "Mo -3.79 -2.70 -3.46", "Mo 3.59 -0.27 -3.40", "O -3.34 0.69 -2.25", "O 4.00 -4.45 -2.25", "Mo -1.89 3.65 -5.63", "Mo 1.78 4.88 -3.39"]}, "run_times": ["the ground state of a slab in VASP, in PBEsol and then RPBE and then r²SCAN (85 atoms): 2,109 s on 16 vCPUs (AMD EPYC).", "a core hole of a slab in VASP, in PBEsol and then RPBE and then r²SCAN, 11 runs (85 atoms): 2,456 to 4,802 s each on 16 vCPUs (AMD EPYC, Intel Xeon)."]}